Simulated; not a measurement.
{"formula": "WCrB2", "space_group": "Amm2", "property": "relaxed structure and formation energy", "method": {"name": "r²SCAN", "program": "our DFT code", "known_error": "On magnetic metals in our tests, it missed measured formation enthalpies by 0.08 eV per atom and volumes by 2% on average. Its competing phases and elements may have used any of our builds. Put on one zero, their energies agreed within 0.13 meV per atom in nine of ten, but about one magnetic run in fifty ended in another state."}, "notes": ["A learned potential took the relaxation's first steps, and DFT finished it. No distortion of lower symmetry was looked for, except any that an order of spins or orbitals brings, so the crystal may be unstable against one.", "The values with spin–orbit coupling rest on a further run, with no atom moved and the spins started along c. All the others leave it out. In our tests on six compounds, our DFT code and VASP differed by 0.01 eV per atom on average in the coupling's effect on the formation energy.", "The hull is built from a list of measured and predicted phases of these elements, in the same method. Most of those were relaxed by a learned potential and then loosely by DFT, which in a few left the potential's cell as it was.", "In our tests the cohesive energies of 22 transition metals missed by 0.4 eV per atom on average, and a compound carries its elements' errors in proportion.", "The states at the Fermi level are averaged over about 0.1 eV.", "A label such as B1 counts that element's sites, in the structure's order.", "The formation energy is relative to bcc W, antiferromagnetic bcc Cr and α-rhombohedral B.", "Our list of phases has no other structure of this formula, so none was compared.", "The relaxed crystal is itself among the listed phases, one from the Materials Project.", "r²SCAN puts the magnetic metals Cr, Fe and Co too low in energy beside many of their compounds, so one that has been made can seem unstable, most of all where that element is among its competing phases. In our tests, the formation energies of CoSb, Co₂P, Zr₂Co, HfCo₂, FeGe, FeSi and Cr₃Si lay about 0.1 to 0.2 eV per atom above measured ones, but those of Pt's alloys with Cr or Fe (CrPt₃, FePt, FePt₃ and Fe₃Pt) lay about as far below.", "r²SCAN can give a metal moments that are too large, or that the real one lacks, and can choose the wrong order."], "structure": {"cell": {"a": 2.997, "b": 3.134, "c": 8.119}, "sites": [["W", "2a", 0, 0, 0], ["Cr", "2b", 0.5, 0, 0.2907], ["B", "2a", 0, 0, 0.7146], ["B", "2b", 0.5, 0, 0.5891]], "relaxed_in": "r²SCAN", "before_relaxation": {"source": "a calculated one from the Materials Project", "space_group": "Amm2", "cell": {"a": 3.001, "b": 3.058, "c": 8.166}, "sites": [["W", "2a", 0, 0, 0], ["Cr", "2b", 0.5, 0, 0.2899], ["B", "2a", 0, 0, 0.7142], ["B", "2b", 0.5, 0, 0.5907]]}}, "values": {"formation_energy_eV_per_atom": -0.402, "energy_above_hull_meV_per_atom": 2, "cohesive_energy_eV_per_atom": 6.36, "band_gap_eV": 0.0, "states_at_fermi_level_per_eV_per_atom": 0.52, "unenhanced_sommerfeld_coefficient_mJ_per_K2_per_mol_of_atoms": 1.23, "density_g_per_cm3": 11.21, "volume_Å3_per_atom": 9.53, "magnetic_order": "antiferromagnetic", "kind_of_order_is_decided_in_this_method": true, "net_moment_μB_per_formula_unit": 0.0, "formation_energy_with_spin_orbit_eV_per_atom": -0.39, "band_gap_with_spin_orbit_eV": 0.0, "states_at_fermi_level_with_spin_orbit_per_eV_per_atom": 0.53, "dimensions_of_bonding": 3, "is_polar": true, "nearest_neighbours_Å": {"B–B": 1.81, "Cr–B": 2.25, "W–B": 2.29}, "neighbours": {"W": "7 B (4 at 2.29, 1 at 2.32 and 2 at 2.34 Å), 6 Cr (4 at 2.75 and 2 at 2.80 Å) and 4 W (2 at 3.00 and 2 at 3.13 Å)", "Cr": "7 B (4 at 2.25, 2 at 2.27 and 1 at 2.42 Å), 6 W (4 at 2.75 and 2 at 2.80 Å) and 2 Cr at 3.00 Å", "B1": "2 B at 1.81 Å (112° apart), 4 Cr at 2.25 Å and 3 W (1 at 2.32 and 2 at 2.34 Å)", "B2": "2 B at 1.81 Å (112° apart), 3 Cr (2 at 2.27 and 1 at 2.42 Å) and 4 W at 2.29 Å"}, "lowest_mixture_of_other_formulas": [{"formula": "W3CrB4", "space_group": "Pmm2", "share_of_atoms": 0.667, "formation_energy_eV_per_atom": -0.395, "structure_is_by_analogy": true}, {"formula": "CrB", "space_group": "I4_1/amd", "share_of_atoms": 0.333, "formation_energy_eV_per_atom": -0.424, "structure_is_from": "the Materials Project"}], "energy_above_that_mixture_meV_per_atom": 2}, "run_times": {"relaxation_and_ground_state": ["Our DFT code, r²SCAN single point, 21 runs: from 7 s (4 atoms, 1,200 k-points, light settings) to 33 s (8 atoms, 640 k-points, spin-polarised, light settings) on 4 vCPUs, summing to 4.5 min.", "Our DFT code, r²SCAN single point, 15 runs (spin-polarised): from 8 s (8 atoms, 528 k-points, light settings) to 59 s (16 atoms, 1,536 k-points) on 16 vCPUs (AMD EPYC), summing to 5.0 min.", "Our DFT code, r²SCAN relaxation, 10 runs (spin-polarised): from 11 s (4 atoms, 972 k-points, 6 steps) to 56 s (16 atoms, 280 k-points, 12 steps) on 16 vCPUs (AMD EPYC), summing to 3.4 min.", "Our DFT code, r²SCAN relaxation, 2 runs (4 atoms): 27 s (5,760 k-points, 5 steps) and 38 s (972 k-points, spin-polarised, 6 steps) on 4 vCPUs (Intel Xeon 6975P-C).", "Our DFT code, r²SCAN single point with band energies (8 atoms, 3,072 k-points, bands at 468 k-points, spin-polarised): 32 s on 16 vCPUs (AMD EPYC).", "Our DFT code, r²SCAN single point with density of states (8 atoms, 300 k-points, 2,400-point k-mesh for the density of states, spin-polarised): 14 s on 16 vCPUs (AMD EPYC).", "Our DFT code, r²SCAN+SOC single point with density of states (8 atoms, 300 k-points, 2,400-point k-mesh for the density of states): 25 s on 16 vCPUs (AMD EPYC).", "Together these used 2.9 vCPU-hours."]}}